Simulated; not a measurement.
{"formula": "C18H16FNO", "space_group": "P2_1", "property": "relaxed structure and formation energy", "method": {"name": "r²SCAN+rVV10", "program": "dft", "known_error": "On molecular and organic crystals with hydrogen in our tests, none with a Hubbard U, it put 14 formation energies 0.1 eV per atom below their measured enthalpies, and made volumes 5% too small, on average. Its competing phases and elements may have used any of our builds. Put on one zero, their energies agreed within 0.13 meV per atom in nine of ten, but about one magnetic run in fifty ended in another state."}, "notes": ["The hull is built from a list of measured and predicted phases of these elements, in the same method. Most of those were relaxed by a learned potential and then loosely by DFT, which in a few left the potential's cell as it was.", "The formation energy leaves out zero-point energy, which matters with so much hydrogen.", "The cohesive energy is relative to free atoms, and not to free molecules.", "An organic compound can lie far above the hull and still keep, since its bonds change only over high barriers.", "The groups are judged by their atoms' distances, and leave out bonds to metals.", "A label such as C1 counts that element's sites, in the structure's order.", "The formation energy is relative to graphite, H₂ molecules, O₂ molecules, N₂ molecules and F₂ molecules.", "Our list of phases has no other structure of this formula, so none was compared.", "In a crystal of molecules, the gap in r²SCAN+rVV10 was typically 35 to 45% narrower than by G₀W₀ in our tests."], "values": {"formation_energy_eV_per_atom": -0.067, "energy_above_hull_meV_per_atom": 263, "cohesive_energy_eV_per_atom": 5.06, "band_gap_eV": 3.35, "gap_is_direct": false, "least_direct_gap_eV": 3.37, "density_g_per_cm3": 1.39, "volume_Å3_per_atom": 9.11, "magnetic_order": "none", "covalent_groups_of_non_metals_per_formula_unit": {"C18H16FNO": 1}, "dimensions_of_bonding": 0, "is_polar": true, "nearest_neighbours_Å": {"C–H": 1.08, "C–C": 1.34, "C–F": 1.35, "C–N": 1.44, "O–N": 1.44}, "neighbours": {"C1, C2, C7, C8, C10, C11, C14, C16, C17 and C18": "1 H at 1.08 to 1.09 Å and 2 C at 1.34 to 1.49 Å (C–C–C 118 to 126°)", "C3 and C9": "2 H at 1.09 to 1.10 Å (107 to 109° apart) and 2 C at 1.50 to 1.56 Å (C–C–C 103 to 110°)", "C4": "1 H at 1.09 Å, 2 C at 1.49 and 1.56 Å and 1 N at 1.50 Å", "C5": "1 H at 1.09 Å, 1 O at 1.45 Å and 2 C at 1.52 and 1.53 Å", "C6 and C13": "3 C at 1.39 to 1.50 Å", "C12": "2 C at 1.39 and 1.40 Å and 1 N at 1.44 Å", "C15": "1 F at 1.35 Å and 2 C at 1.38 Å", "H1, H2, H3, H4, H5, H6, H7, H8, H9, H10, H11, H12, H13, H14, H15 and H16": "1 C at 1.08 to 1.10 Å", "O": "1 N at 1.44 Å and 1 C at 1.45 Å (N–O–C 104°)", "N": "2 C at 1.44 and 1.50 Å and 1 O at 1.44 Å", "F": "1 C at 1.35 Å"}, "lowest_mixture_of_other_formulas": [{"formula": "C", "share_of_atoms": 0.419}, {"formula": "CH4", "space_group": "I-43m", "share_of_atoms": 0.338, "formation_energy_eV_per_atom": -0.258, "structure_is_from": "the Materials Project"}, {"formula": "NH4F", "space_group": "P-43m", "share_of_atoms": 0.162, "formation_energy_eV_per_atom": -0.962, "structure_is_from": "our own calculations"}, {"formula": "H2O", "space_group": "R-3", "share_of_atoms": 0.081, "formation_energy_eV_per_atom": -1.067, "structure_is_from": "the Materials Project"}], "energy_above_that_mixture_meV_per_atom": 263}, "structure": {"cell": {"a": 10.098, "b": 5.226, "c": 12.772, "beta": 90.1}, "sites": [["C", "2a", 0.0062, 0, 0.2284], ["C", "2a", 0.0422, 0.0174, 0.1279], ["C", "2a", 0.0622, 0.8536, 0.6468], ["C", "2a", 0.1069, 0.647, 0.7273], ["C", "2a", 0.1237, 0.7623, 0.5443], ["C", "2a", 0.1548, 0.888, 0.0797], ["C", "2a", 0.2087, -0.0142, 0.9868], ["C", "2a", 0.2117, 0.6677, 0.1234], ["C", "2a", 0.2577, 0.8822, 0.5212], ["C", "2a", 0.3183, 0.8709, 0.9409], ["C", "2a", 0.3216, 0.5546, 0.0777], ["C", "2a", 0.3288, 0.5795, 0.6634], ["C", "2a", 0.36, 0.7831, 0.5967], ["C", "2a", 0.3756, 0.6558, 0.9864], ["C", "2a", 0.4191, 0.2723, 0.335], ["C", "2a", 0.4241, 0.4722, 0.7287], ["C", "2a", 0.4477, 0.0685, 0.2697], ["C", "2a", 0.4886, 0.88, 0.5982], ["H", "2a", 0.0139, 0.6444, 0.9231], ["H", "2a", 0.0456, 0.3569, 0.3592], ["H", "2a", 0.0626, 0.8843, 0.2836], ["H", "2a", 0.0557, 0.7786, 0.4783], ["H", "2a", 0.0973, 0.0435, 0.669], ["H", "2a", 0.1644, 0.1543, 0.9513], ["H", "2a", 0.1646, 0.7304, 0.7909], ["H", "2a", 0.169, 0.5831, 0.1931], ["H", "2a", 0.2509, 0.0909, 0.5249], ["H", "2a", 0.2881, 0.8329, 0.4413], ["H", "2a", 0.3594, 0.948, 0.8691], ["H", "2a", 0.3643, 0.3843, 0.1124], ["H", "2a", 0.3714, -0.0143, 0.2204], ["H", "2a", 0.3969, 0.3116, 0.7778], ["H", "2a", 0.4611, 0.566, 0.9509], ["H", "2a", 0.4833, 0.5365, 0.4528], ["O", "2a", 0.1434, 0.4905, 0.5618], ["N", "2a", 0.1969, 0.4759, 0.6661], ["F", "2a", 0.2945, 0.3676, 0.335]], "relaxed_in": "r²SCAN+rVV10", "before_relaxation": {"source": "a measured one from the Crystallography Open Database", "space_group": "P2_1", "cell": {"a": 10.052, "b": 5.299, "c": 12.976, "beta": 91.1}, "sites": [["C", "2a", 0.0009, 0, 0.2278], ["C", "2a", 0.0353, 0.021, 0.1306], ["C", "2a", 0.0668, 0.847, 0.6496], ["C", "2a", 0.1123, 0.6453, 0.7281], ["C", "2a", 0.1231, 0.7592, 0.5494], ["C", "2a", 0.148, 0.8993, 0.0821], ["C", "2a", 0.201, 0.0014, 0.9936], ["C", "2a", 0.2066, 0.6824, 0.1225], ["C", "2a", 0.2551, 0.8737, 0.5234], ["C", "2a", 0.3103, 0.8972, 0.9479], ["C", "2a", 0.317, 0.5789, 0.0771], ["C", "2a", 0.3323, 0.583, 0.6646], ["C", "2a", 0.3606, 0.7793, 0.5982], ["C", "2a", 0.3691, 0.6848, 0.9902], ["C", "2a", 0.4184, 0.2734, 0.3356], ["C", "2a", 0.4288, 0.4818, 0.7292], ["C", "2a", 0.4442, 0.0803, 0.2704], ["C", "2a", 0.4886, 0.875, 0.5984], ["H", "2a", 0.0189, 0.6261, 0.9121], ["H", "2a", 0.0315, 0.3562, 0.3548], ["H", "2a", 0.0499, 0.8884, 0.2715], ["H", "2a", 0.0572, 0.7874, 0.4918], ["H", "2a", 0.1023, 0.0151, 0.6689], ["H", "2a", 0.1607, 0.1469, 0.9637], ["H", "2a", 0.1646, 0.7274, 0.7853], ["H", "2a", 0.1705, 0.6048, 0.1817], ["H", "2a", 0.2494, 0.0599, 0.5273], ["H", "2a", 0.2789, 0.8268, 0.4522], ["H", "2a", 0.3453, 0.971, 0.8874], ["H", "2a", 0.3574, 0.4328, 0.1064], ["H", "2a", 0.3767, 0.0148, 0.2257], ["H", "2a", 0.4079, 0.3447, 0.7732], ["H", "2a", 0.445, 0.6123, 0.9594], ["H", "2a", 0.4886, 0.5091, 0.4465], ["O", "2a", 0.1429, 0.4902, 0.5663], ["N", "2a", 0.2007, 0.4778, 0.6689], ["F", "2a", 0.2932, 0.3724, 0.3358]]}}, "measured": ["Measured at 120 K: a = 10.052 Å, b = 5.299 Å, c = 12.976 Å and β = 91.10° (Acosta et al., Acta Crystallographica C, 2010; COD 2017611). The relaxed volume is 2.5% smaller. In the measured cell, the relaxed fractional coordinates put every atom but H within 0.17 Å of its measured place, and every H within 0.30 Å. A measured place of H is often rough, above all where it was found with X-rays, which hardly see H and put it too near the atom that it is bonded to."], "notes_on_the_results": {"notes": ["DFT reaches this structure both by itself and after a learned potential has taken the relaxation's first steps. No distortion of lower symmetry was looked for, except any that an order of spins or orbitals brings, so the crystal may be unstable against one.", "The strongest bonds, judged by their lengths, form separate C₁₈H₁₆ONF groups, and the shortest contact between those is H–H at 2.26 Å. Between atoms other than H it is C–F at 3.23 Å.", "The NH₄F in the mixture lies 11 meV per atom below a measured form, which is in space group P6_3mc (COD 2107259).", "No moments survive from a start with parallel spins.", "The band gap is indirect, from the zone-boundary point k = (0.5, 0.5, −0.5) to Γ. The least direct gap lies at the zone-boundary point k = (0, 0, 0.5). Here k is in the reciprocal axes of the conventional cell."]}, "run_times": {"relaxation_and_ground_state": ["The learned potential PET-MAD, first guess at the structure, which DFT may not use (74 atoms): 32 s on 4 vCPUs (Intel Xeon).", "r²SCAN+rVV10 single point, 2 runs (74 atoms, 16 k-points, spin-polarised): 31 to 39 s each on 16 vCPUs (Intel Xeon).", "r²SCAN+rVV10 relaxation, 3 runs (74 atoms): from 33 s (16 k-points, 14 steps) to 41 s (60 k-points, 2 steps) on 16 vCPUs (Intel Xeon), summing to 1.9 min.", "r²SCAN+rVV10 single point with band energies, 2 runs (74 atoms, 16 k-points): 45 s (bands at 42 k-points) and 52 s (bands at 59 k-points) on 16 vCPUs (Intel Xeon).", "Together these used 77 vCPU-minutes."]}}